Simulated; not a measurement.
{"material": "P-31c Ti₃O(10-11) on Pm-3m RuAl(110)", "family": "joints between two conductors", "design": {"substrate": "RuAl", "film": "Ti3O", "fit": 1}, "method": "One abrupt interface between two stoichiometric slabs in vacuum, at 0 K, with the film strained to the substrate. Indices are on the axes of each space group's standard setting. Each crystal was relaxed beforehand in r²SCAN+rVV10 in VASP. The learned potential PET-MAD ranked its faces and endings, and with D3 chose the arrangement, and but for magnetic metals and some other magnets set the film's thinning and inner displacements and each slab's far face, which DFT holds as they are. r²SCAN+rVV10 in our DFT code (PAW, 480 eV, dipole correction) relaxed up to 6 Å on each side of the interface, and the same atoms of each slab alone, for up to three pairs of endings. The values are those of the pair with the highest work of separation less the cost of its two cuts, which is the potential's less what the bare slabs gain in DFT.", "check_against_measurements": {"summary": "The works were compared with published values for 30 pairs. The 6 pairs of solid elements, whose values rest on estimated surface energies, were 0.27 J/m² off (root mean square), but the 24 of a metal on a carbide, nitride or boride, mostly measured as liquid drops and then raised by 28% (the median by which the solid metals' calculated surface energies exceed their liquids' measured surface tensions), were 1.3 J/m² too high on average, and their differences hardly beat predicting none (1.15 against 1.26 J/m²). The work functions of 41 faces, nearly all of elements, were 0.31 eV off, and 0.11 eV too low on average. Works between other compounds, and the distance, are unchecked. About a fifth of the library was added after this comparison: most of its magnets, ordered alloys and semimetals, every crystal of over 24 atoms, and those with Pr, Nd or a noble gas.", "properties": {"work of separation": {"bar": "missed, with an error in a change of 1.18 J/m², against a bar of 0.45 and 1.44 for predicting no change", "least_change_taken_as_resolved": "1.45 J/m²"}, "contact potential": {"bar": "missed, with an error in a change of 0.41 eV, against a bar of 0.30 and 0.82 for predicting no change", "least_change_taken_as_resolved": "0.45 eV"}}}, "warnings": ["Nothing tests how far the two crystals would react in time, or whether this interface could be grown. Other faces, endings or oxygen contents can give very different values."], "substrate": {"formula": "RuAl", "space_group": "Pm-3m", "lattice_lengths_A": [2.979, 2.979, 2.979], "face": "(110)", "cells_in_the_ending": 1, "outer_planes_before_relaxing": "RuAl, RuAl at 2.1 Å", "on_the_relaxed_bare_face": "each element's outermost atom lies at a depth of 0.0 Å for Ru and 0.0 Å for Al", "bare_work_function_eV": 4.83}, "film": {"formula": "Ti3O", "space_group": "P-31c", "lattice_lengths_A": [5.127, 5.127, 9.462], "face": "(10-11)", "cells_in_the_ending": 1, "outer_planes_before_relaxing": "Ti, Ti₂ at 0.5 Å, Ti₂O at 1.2 Å, Ti₂O at 1.9 Å (the cut goes through a plane of Ti₂, and leaves it partly filled, with Ti)", "on_the_relaxed_bare_face": "each element's outermost atom lies at a depth of 0.0 Å for Ti and 0.9 Å for O", "note": "The lattice lengths are the unstrained crystal's, and the bare levels the strained film's.", "bare_work_function_eV": 3.5}, "fit": "2 cells of Ti₃O(10-11) on 9 of RuAl(110), with [1-210] along [1-11], in 112.9 Å² and 204 atoms; the film is strained by +4.7% and +0.6% in the plane and −1.9% along its normal", "values": {"work_of_separation_J_per_m2": 4.35, "shortest_distance_across_A": 2.13, "contact_potential_eV": -1.33}, "standard_errors": {"work_of_separation_J_per_m2": 0.05, "contact_potential_eV": 0.05, "shortest_distance_across_A": 0.03}, "definitions": {"work_of_separation_J_per_m2": "The energy to part the interface into two relaxed slabs, with the film still strained.", "shortest_distance_across_A": "The shortest distance between an atom of the substrate and one of the film.", "contact_potential_eV": "The film's work function less the substrate's, on the bare faces that join.", "standard_errors": "Rough allowances for tied endings, a field in a slab, charge in r²SCAN's bands or a semimetal's gap on the k-mesh. They aren't statistical, and leave out the method's own error."}, "search": ["the learned potential PET-MAD, with D3's dispersion, relaxed 48 placings of 3 pairs of endings, and has a work of separation of 4.47 J/m² for this one", "RuAl ends, before relaxing and in one cell of its face, in RuAl, RuAl at 2.1 Å", "Ti₃O ends, before relaxing and in one cell of its face, in Ti, Ti₂ at 0.5 Å, Ti₂O at 1.2 Å, Ti₂O at 1.9 Å (the cut goes through a plane of Ti₂, and leaves it partly filled, with Ti)"], "other_endings": ["in the same DFT with Ti₃O ending in Ti₂, Ti₂O at 0.8 Å, Ti₂O at 1.5 Å, Ti₂O at 2.1 Å, which ranks 0.02 J/m² behind: contact potential −1.43 eV and work of separation 4.24 J/m², with a bare work function of 3.40 eV for Ti₃O and Ti–Ru nearest across (its joined cell's furthest atom, of Ti, moved 0.56 Å)", "in the same DFT with Ti₃O ending in Ti, Ti₂O at 0.5 Å, Ti₂O at 1.2 Å, Ti₂O at 1.8 Å (the cut goes through a plane of Ti₂, and leaves it partly filled, with Ti), which ranks 0.14 J/m² behind: contact potential −1.44 eV and work of separation 4.20 J/m², with a bare work function of 3.39 eV for Ti₃O and Ti–Ru nearest across (its joined cell's furthest atom, of O, moved 1.15 Å)", "another pair of endings ties with the first, in this ranking or in the potential's alone, so its values could have come first"], "bonding": "shortest distance across 2.13 Å (Ti–Ru, the film's atom first); contacts within 1.17 times their covalent radii and 0.7 Å of both atoms' shortest: Ti–Ru 15.9 per nm² at 2.13–3.07 Å, Ti–Al 12.4 per nm² at 2.49–3.16 Å", "structure": {"cell_A": [[2.979, 4.212, 0.0], [-17.872, 12.637, 0.0], [0.0, 0.0, 38.4]], "symbols": "Ru Al Ru Al Ru Al Ru Al Ru Al Ru Al Ru Al Ru Al Ru Al Ru Al Ru Al Ru Al Ru Al Ru Al Ru Al Ru Al Ru Al Ru Al Ru Al Ru Al Ru Al Ru Al Ru Al Ru Al Ru Al Ru Al Ru Al Ru Al Ru Al Ru Al Ru Al Ru Al Ru Al Ru Al Ru Al Ru Al Ru Al Ru Al Ru Al Ru Al Ru Al Ru Al Ru Al Ru Al Ru Al Ru Al Ru Al Ru Al Ru Al Ru Al Ru Al Ru Al Ru Al Ru Al Ti Ti O Ti Ti O Ti Ti O Ti Ti O Ti Ti Ti Ti Ti Ti O Ti Ti O Ti Ti O Ti Ti O Ti Ti Ti Ti Ti Ti O Ti Ti O Ti Ti O Ti Ti O Ti Ti Ti Ti Ti Ti O Ti Ti O Ti Ti O Ti Ti O Ti Ti Ti Ti Ti Ti O Ti Ti O Ti Ti O Ti Ti O Ti Ti Ti Ti Ti Ti O Ti Ti O Ti Ti O Ti Ti O Ti Ti Ti Ti", "substrate_atoms": 108, "positions_from_the_learned_potential_A": [[-14.89, 14.74, 7.59], [-13.4, 12.63, 7.63], [-14.89, 12.63, 9.7], [-13.4, 14.74, 9.67], [-14.89, 14.74, 11.77], [-13.4, 12.64, 11.78], [-14.88, 12.66, 13.89], [-13.37, 14.76, 13.89], [-14.86, 14.78, 16.01], [-13.26, 12.67, 15.89], [-14.68, 12.68, 17.9], [-13.31, 14.82, 18.08], [-11.91, 10.53, 7.59], [-10.42, 8.42, 7.63], [-8.93, 12.63, 9.7], [-10.42, 10.53, 9.67], [-11.91, 10.53, 11.77], [-10.42, 8.42, 11.78], [-8.95, 12.64, 13.89], [-10.45, 10.53, 13.87], [-11.89, 10.52, 16.05], [-10.4, 8.45, 15.95], [-11.75, 8.38, 18.25], [-10.34, 10.49, 18.05], [-11.91, 14.74, 7.59], [-10.42, 12.63, 7.63], [-11.91, 12.63, 9.7], [-13.4, 10.53, 9.67], [-11.91, 14.74, 11.77], [-10.42, 12.64, 11.78], [-11.88, 12.65, 13.87], [-13.38, 10.55, 13.9], [-14.83, 10.55, 16.06], [-10.4, 12.65, 16.05], [-11.81, 12.6, 18.35], [-13.31, 10.49, 18.26], [-8.93, 10.53, 7.59], [-7.44, 8.42, 7.63], [-8.93, 8.42, 9.7], [-7.44, 10.53, 9.67], [-8.93, 10.53, 11.77], [-7.45, 8.42, 11.78], [-8.95, 8.44, 13.84], [-7.46, 10.54, 13.83], [-8.96, 10.54, 15.93], [-7.5, 8.43, 15.87], [-8.87, 8.36, 18.51], [-7.37, 10.6, 17.72], [-5.95, 6.32, 7.59], [-4.46, 4.21, 7.63], [-2.98, 8.42, 9.7], [-4.47, 6.31, 9.67], [-5.96, 6.32, 11.77], [-4.47, 4.21, 11.78], [-2.98, 8.41, 13.86], [-4.46, 6.3, 13.86], [-5.97, 6.31, 15.93], [-4.51, 4.2, 15.92], [-6.01, 4.26, 18.14], [-4.55, 6.39, 17.98], [-5.95, 10.53, 7.59], [-4.46, 8.42, 7.63], [-5.96, 8.42, 9.7], [-7.44, 6.31, 9.67], [-5.96, 10.53, 11.77], [-4.47, 8.42, 11.78], [-5.95, 8.42, 13.84], [-7.42, 6.32, 13.81], [-8.91, 6.32, 15.85], [-4.46, 8.4, 15.92], [-6.11, 8.47, 17.97], [-7.47, 6.34, 17.89], [-2.98, 6.32, 7.59], [-1.49, 4.21, 7.63], [-2.98, 4.21, 9.7], [-1.49, 6.31, 9.67], [-2.98, 6.32, 11.77], [-1.49, 4.21, 11.78], [-2.98, 4.19, 13.89], [-1.51, 6.3, 13.87], [-3.0, 6.29, 16.01], [-1.53, 4.17, 16.04], [-3.23, 4.2, 18.19], [-1.61, 6.24, 18.14], [0.0, 2.1, 7.59], [-16.38, 12.63, 7.63], [-14.89, 16.85, 9.7], [-16.38, 14.74, 9.67], [0.0, 2.1, 11.77], [-16.38, 12.64, 11.78], [-0.01, 0.01, 13.89], [1.48, 2.11, 13.9], [-0.02, 2.1, 16.04], [-16.4, 12.66, 15.95], [0.05, 0.09, 18.32], [1.56, 2.21, 18.03], [0.0, 6.32, 7.59], [1.49, 4.21, 7.63], [0.0, 4.21, 9.7], [-1.49, 2.1, 9.67], [0.0, 6.32, 11.77], [1.49, 4.21, 11.78], [-0.01, 4.2, 13.9], [-1.5, 2.09, 13.9], [-0.09, 6.28, 16.0], [1.45, 4.21, 16.03], [-0.18, 4.11, 18.4], [-1.66, 2.06, 17.93], [1.16, 4.18, 30.81], [-14.0, 15.71, 30.46], [-1.74, 1.84, 30.47], [-12.02, 13.49, 30.17], [-1.82, 3.73, 29.9], [-15.01, 11.24, 29.94], [0.17, 1.45, 29.68], [-14.9, 13.19, 29.29], [0.16, 3.55, 29.2], [-13.05, 10.75, 29.04], [0.14, 5.62, 28.7], [-12.95, 12.82, 28.54], [2.1, 3.16, 28.38], [-12.93, 14.91, 27.99], [-3.53, 3.99, 27.78], [-0.7, 3.14, 27.34], [-16.63, 13.3, 27.09], [-13.84, 12.43, 26.7], [1.25, 2.73, 26.54], [-1.48, 5.74, 26.43], [1.28, 4.82, 26.01], [-11.87, 12.02, 25.91], [-14.62, 15.0, 25.82], [-11.86, 14.07, 25.38], [-17.58, 12.86, 25.27], [-2.45, 3.23, 25.17], [0.31, 2.3, 24.79], [-2.4, 5.29, 24.6], [-15.62, 12.42, 24.55], [-12.79, 11.55, 24.09], [-0.42, 4.9, 23.84], [2.36, 4.06, 23.41], [-13.6, 14.16, 23.22], [-10.83, 13.27, 22.79], [-16.54, 12.02, 22.71], [-1.31, 2.45, 22.61], [-16.47, 14.12, 22.25], [-1.24, 4.53, 21.98], [-14.53, 11.64, 22.06], [-1.22, 6.53, 21.26], [-14.5, 13.63, 21.37], [0.68, 4.2, 21.12], [-14.56, 15.66, 20.89], [-2.14, 2.04, 20.84], [-12.53, 13.48, 20.54], [-2.06, 3.95, 20.15], [-0.21, 1.63, 20.14], [-15.58, 12.81, 19.82], [-9.26, 8.39, 30.81], [-6.55, 7.28, 30.46], [-9.19, 10.26, 30.47], [-4.58, 5.07, 30.17], [-9.27, 12.15, 29.9], [-4.59, 7.02, 29.94], [-7.27, 9.87, 29.68], [-4.48, 8.97, 29.29], [-10.27, 7.76, 29.2], [-2.62, 6.54, 29.04], [-10.28, 9.83, 28.7], [-5.5, 4.4, 28.54], [-8.32, 7.37, 28.38], [-5.48, 6.48, 27.99], [-10.98, 12.42, 27.78], [-8.15, 11.57, 27.34], [-6.2, 9.09, 27.09], [-3.41, 8.22, 26.7], [-9.17, 6.94, 26.54], [-11.91, 9.95, 26.43], [-9.15, 9.03, 26.01], [-4.42, 3.59, 25.91], [-7.18, 6.58, 25.82], [-4.41, 5.65, 25.38], [-7.15, 8.64, 25.27], [-9.89, 11.65, 25.17], [-7.15, 10.71, 24.77], [-12.84, 9.49, 24.6], [-5.18, 8.24, 24.52], [-2.37, 7.35, 24.09], [-10.88, 9.06, 23.8], [-8.06, 8.26, 23.35], [-6.06, 5.79, 23.16], [-3.28, 4.86, 22.73], [-6.06, 7.84, 22.65], [-8.87, 10.83, 22.58], [-6.05, 9.93, 22.17], [-11.84, 8.69, 21.96], [-4.01, 7.47, 22.0], [-11.91, 10.67, 21.2], [-6.93, 5.32, 21.38], [-9.91, 8.38, 21.01], [-7.04, 7.33, 20.76], [-9.83, 10.44, 20.85], [-4.89, 5.0, 20.46], [-9.9, 12.34, 20.23], [-7.85, 10.0, 20.09], [-4.8, 8.67, 19.78]], "relaxed_positions_A": [[-14.89, 14.74, 7.59], [-13.4, 12.63, 7.63], [-14.89, 12.63, 9.7], [-13.4, 14.74, 9.67], [-14.89, 14.74, 11.77], [-13.4, 12.64, 11.78], [-14.87, 12.66, 13.9], [-13.36, 14.76, 13.91], [-14.86, 14.77, 16.03], [-13.27, 12.66, 15.9], [-14.64, 12.72, 17.94], [-13.3, 14.87, 18.14], [-11.91, 10.53, 7.59], [-10.42, 8.42, 7.63], [-8.93, 12.63, 9.7], [-10.42, 10.53, 9.67], [-11.91, 10.53, 11.77], [-10.42, 8.42, 11.78], [-8.95, 12.64, 13.9], [-10.45, 10.53, 13.88], [-11.89, 10.51, 16.08], [-10.41, 8.44, 15.95], [-11.72, 8.4, 18.28], [-10.32, 10.5, 18.08], [-11.91, 14.74, 7.59], [-10.42, 12.63, 7.63], [-11.91, 12.63, 9.7], [-13.4, 10.53, 9.67], [-11.91, 14.74, 11.77], [-10.42, 12.64, 11.78], [-11.86, 12.65, 13.88], [-13.38, 10.56, 13.91], [-14.82, 10.55, 16.1], [-10.4, 12.65, 16.08], [-11.79, 12.61, 18.36], [-13.31, 10.5, 18.35], [-8.93, 10.53, 7.59], [-7.44, 8.42, 7.63], [-8.93, 8.42, 9.7], [-7.44, 10.53, 9.67], [-8.93, 10.53, 11.77], [-7.45, 8.42, 11.78], [-8.95, 8.43, 13.84], [-7.47, 10.53, 13.83], [-8.96, 10.54, 15.94], [-7.5, 8.44, 15.88], [-8.86, 8.35, 18.55], [-7.37, 10.62, 17.72], [-5.95, 6.32, 7.59], [-4.46, 4.21, 7.63], [-2.98, 8.42, 9.7], [-4.47, 6.31, 9.67], [-5.96, 6.32, 11.77], [-4.47, 4.21, 11.78], [-2.98, 8.41, 13.86], [-4.45, 6.3, 13.87], [-5.96, 6.32, 15.95], [-4.51, 4.2, 15.93], [-6.01, 4.27, 18.18], [-4.55, 6.42, 18.0], [-5.95, 10.53, 7.59], [-4.46, 8.42, 7.63], [-5.96, 8.42, 9.7], [-7.44, 6.31, 9.67], [-5.96, 10.53, 11.77], [-4.47, 8.42, 11.78], [-5.95, 8.42, 13.86], [-7.42, 6.31, 13.82], [-8.9, 6.32, 15.86], [-4.46, 8.41, 15.94], [-6.11, 8.51, 18.0], [-7.45, 6.37, 17.91], [-2.98, 6.32, 7.59], [-1.49, 4.21, 7.63], [-2.98, 4.21, 9.7], [-1.49, 6.31, 9.67], [-2.98, 6.32, 11.77], [-1.49, 4.21, 11.78], [-2.98, 4.19, 13.9], [-1.51, 6.3, 13.87], [-2.99, 6.29, 16.03], [-1.53, 4.17, 16.06], [-3.25, 4.21, 18.21], [-1.6, 6.23, 18.15], [0.0, 2.1, 7.59], [-16.38, 12.63, 7.63], [-14.89, 16.85, 9.7], [-16.38, 14.74, 9.67], [0.0, 2.1, 11.77], [-16.38, 12.64, 11.78], [-0.0, -0.01, 13.9], [1.48, 2.1, 13.9], [0.0, 2.11, 16.05], [-16.38, 12.65, 15.97], [0.08, 0.14, 18.29], [1.57, 2.27, 18.08], [0.0, 6.32, 7.59], [1.49, 4.21, 7.63], [0.0, 4.21, 9.7], [-1.49, 2.1, 9.67], [0.0, 6.32, 11.77], [1.49, 4.21, 11.78], [-0.01, 4.2, 13.91], [-1.49, 2.09, 13.91], [-0.09, 6.28, 16.0], [1.46, 4.22, 16.04], [-0.17, 4.14, 18.44], [-1.66, 2.1, 17.92], [1.15, 4.16, 30.85], [-14.02, 15.69, 30.5], [-1.76, 1.82, 30.5], [-12.04, 13.48, 30.21], [-1.84, 3.71, 29.94], [-15.03, 11.22, 29.98], [0.16, 1.43, 29.72], [-14.92, 13.17, 29.33], [0.14, 3.53, 29.24], [-13.06, 10.74, 29.08], [0.12, 5.6, 28.74], [-12.97, 12.81, 28.57], [2.09, 3.14, 28.41], [-12.94, 14.89, 28.03], [-3.55, 3.98, 27.82], [-0.72, 3.13, 27.38], [-16.64, 13.29, 27.13], [-13.85, 12.42, 26.74], [1.24, 2.72, 26.57], [-1.5, 5.72, 26.47], [1.26, 4.8, 26.05], [-11.89, 12.0, 25.95], [-14.64, 14.99, 25.86], [-11.88, 14.06, 25.42], [-17.6, 12.84, 25.31], [-2.46, 3.21, 25.21], [0.31, 2.27, 24.81], [-2.42, 5.28, 24.63], [-15.65, 12.39, 24.58], [-12.83, 11.54, 24.13], [-0.44, 4.86, 23.87], [2.32, 4.04, 23.45], [-13.64, 14.13, 23.26], [-10.85, 13.26, 22.81], [-16.58, 11.99, 22.72], [-1.34, 2.42, 22.64], [-16.49, 14.08, 22.26], [-1.27, 4.51, 22.02], [-14.58, 11.59, 22.06], [-1.26, 6.51, 21.18], [-14.55, 13.63, 21.42], [0.64, 4.15, 21.14], [-14.6, 15.69, 20.9], [-2.19, 2.01, 20.88], [-12.61, 13.41, 20.54], [-2.09, 3.92, 20.17], [-0.24, 1.61, 20.15], [-15.61, 12.88, 19.84], [-9.28, 8.38, 30.85], [-6.57, 7.27, 30.5], [-9.21, 10.25, 30.5], [-4.6, 5.05, 30.21], [-9.28, 12.14, 29.94], [-4.61, 7.01, 29.98], [-7.29, 9.86, 29.72], [-4.49, 8.96, 29.33], [-10.29, 7.74, 29.24], [-2.64, 6.53, 29.08], [-10.3, 9.82, 28.74], [-5.52, 4.38, 28.57], [-8.34, 7.35, 28.41], [-5.5, 6.47, 28.03], [-10.99, 12.4, 27.82], [-8.17, 11.55, 27.38], [-6.22, 9.08, 27.13], [-3.43, 8.2, 26.74], [-9.19, 6.93, 26.57], [-11.92, 9.94, 26.47], [-9.16, 9.01, 26.05], [-4.44, 3.58, 25.95], [-7.19, 6.56, 25.86], [-4.43, 5.63, 25.42], [-7.17, 8.63, 25.31], [-9.91, 11.64, 25.21], [-7.15, 10.7, 24.79], [-12.85, 9.48, 24.63], [-5.21, 8.24, 24.55], [-2.39, 7.35, 24.12], [-10.9, 9.05, 23.83], [-8.09, 8.28, 23.38], [-6.07, 5.78, 23.2], [-3.28, 4.84, 22.75], [-6.07, 7.84, 22.67], [-8.86, 10.83, 22.6], [-6.04, 9.94, 22.2], [-11.86, 8.69, 21.99], [-4.03, 7.49, 22.02], [-11.92, 10.7, 21.18], [-6.95, 5.36, 21.42], [-9.95, 8.4, 21.0], [-7.03, 7.39, 20.81], [-9.84, 10.46, 20.89], [-4.88, 5.07, 20.45], [-9.94, 12.38, 20.25], [-7.86, 9.99, 20.08], [-4.8, 8.69, 19.81]], "largest_force_eV_per_A": 0.03}, "run_times": ["structure search with the learned potential PET-MAD and D3 (204 atoms): 391 s on 16 vCPUs (AMD EPYC).", "r²SCAN+rVV10 relaxation of a slab in our DFT code, 7 runs (96 to 204 atoms): 328 to 1,531 s each on 16 vCPUs (Intel Xeon).", "r²SCAN+rVV10 single point of a slab in our DFT code, 3 runs (204 atoms): 282 to 354 s each on 60 vCPUs (AMD EPYC, Intel Xeon).", "r²SCAN+rVV10 single point of a slab in our DFT code, 4 runs (96 to 108 atoms): 109 to 187 s each on 16 vCPUs (AMD EPYC, Intel Xeon)."]}